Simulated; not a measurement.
{"formula": "YHfCu2", "space_group": "P4/mmm", "property": "plasma frequency and Fermi velocity", "method": {"name": "r²SCAN", "program": "The DFT code and BoltzTraP2 26.3.1", "known_error": "In our tests on 28 metals, its plasma frequencies missed the measured ones by 13% in the median and were mostly too high, most of all in the magnets Fe and FeSn, at 1.7 and 2.6 times the measured."}, "notes": ["BoltzTraP2 interpolated the bands from 252 irreducible k-points. The sums over the Fermi surface are at 300 K, without spin–orbit coupling. The plasma frequency is Drude's, unscreened. All electrons are taken to have one mean free path λ, which isn't calculated. Correlations that make electrons heavier are left out."], "values": {"plasma_frequency_eV": 4.13, "rms_fermi_velocity_1e5_m_per_s": 4.07, "resistivity_times_mean_free_path_1e-16_ohm_m2": 12.7, "lowest_plasma_frequency_eV": 2.92, "highest_plasma_frequency_eV": 4.61, "resistivity_times_mean_free_path_along_best_axis_1e-16_ohm_m2": 10.3, "resistivity_times_mean_free_path_along_worst_axis_1e-16_ohm_m2": 23.8}, "structure": {"cell": {"a": 3.337, "c": 6.724}, "sites": [["Y", "1a", 0, 0, 0], ["Hf", "1b", 0, 0, 0.5], ["Cu", "2h", 0.5, 0.5, 0.2939]], "relaxed_in": "r²SCAN", "starting_structure": "a calculated one from the Alexandria database"}, "ground_state": {"method": "r²SCAN", "program": "dft", "energy_above_hull_meV_per_atom": 59, "magnetic_order": "none"}, "notes_on_the_results": {"notes": ["The plasma frequency is 4.61 eV in the ab plane and 2.92 along c, with a root mean square of 4.13. On their own k-mesh, these sums have 0.74 states per eV and atom at the Fermi level.", "The resistivity times λ is 10.3 × 10⁻¹⁶ Ω m² in the ab plane and 23.8 along c, with a harmonic mean of 12.7."]}, "run_times": {"this_property": ["r²SCAN single point with band energies, 3 runs (4 atoms, 576 k-points): from 13 s (bands at 320 k-points) to 25 s (bands at 252 k-points) on 4 vCPUs (AMD EPYC), summing to 57 s.", "BoltzTraP2, band interpolation and Boltzmann transport, 2 runs (4 atoms, 4 bands): 6 s (105 irreducible k-points) and 6 s (252 irreducible k-points) on 4 vCPUs (Intel Xeon).", "Together these used 4.6 vCPU-minutes."]}}